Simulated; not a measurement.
{"formula": "Rh3IrZn4", "space_group": "P4/mmm", "property": "orbital make-up of the electronic states", "method": {"name": "r²SCAN, with Löwdin's projections of the states", "program": "our DFT code", "known_error": "In our tests on 61 crystals, our DFT code and VASP agreed within 0.05 eV on a centre and 1 point on a share nine times in ten, but another choice of orbitals often changes a share by 10 to 60% of itself, and typically moves a centre by 0.1 eV, or by 0.3 for an early metal's d and 0.7 for a metal's p."}, "notes": ["Our DFT code projects the states on free atoms' orbitals, made orthogonal by Löwdin's method, and our own script averages over energy, so counts and shares are approximate.", "A shell's centre is the mean energy of the middle 80% of its filled states, over all its element's atoms, and its marks are the means around their 10% and 90% points. Its count includes its share of the bonds, so a formally empty shell has one too.", "In our tests against measurement (in arXiv:1505.05245 and arXiv:2007.11150), r²SCAN put the d states of Zn and Cd 1.6 to 3.2 eV too high.", "Energies are from the Fermi level, and states are counted down to −12 eV, or −17 for Zn 3d. A shell may have gaps between its marks, so its centre is a mean and needn't be a level. Weight in a distant band can pull a mark far out, and the centre too.", "Densities of states are of both spins, and are converged to about 5%, except beside narrow peaks and in dips. Those at the Fermi level are averaged over about 0.1 eV, so beside a steep edge they take in its tail.", "The rest of the states lies in shells that aren't named, such as most elements' outer s, or in no orbital, as between the atoms. Most metals' empty p shells aren't projected on, so their neighbours' counts and shares take in part of that weight.", "These states are calculated without spin–orbit coupling, which would split Ir 5d."], "structure": {"cell": {"a": 2.988, "c": 11.969}, "sites": [["Rh", "1a", 0, 0, 0], ["Rh", "2g", 0, 0, 0.2493], ["Ir", "1b", 0, 0, 0.5], ["Zn", "2h", 0.5, 0.5, 0.1245], ["Zn", "2h", 0.5, 0.5, 0.3734]], "relaxed_in": "r²SCAN", "starting_structure": "a calculated one from the Alexandria database"}, "values": {"filled_shells": {"Rh 4d": {"electrons_per_atom": 8.7, "centre_eV": -1.91, "lower_mark_eV": -4.7, "upper_mark_eV": -0.4}, "Ir 5d": {"electrons_per_atom": 8.4, "centre_eV": -2.24, "lower_mark_eV": -5.5, "upper_mark_eV": -0.4}, "Zn 3d": {"electrons_per_atom": 10.0, "centre_eV": -6.71, "lower_mark_eV": -7.1, "upper_mark_eV": -5.7}}, "states_at_the_fermi_level_per_eV_per_atom": 0.55, "mean_states_per_eV_per_atom_in_ranges_from_the_fermi_level": {"−1.5 to 0 eV": 1.3, "−0.3 to 0 eV": 1.02, "0 to 0.3 eV": 0.41, "0 to 1.5 eV": 0.25}, "shares_at_the_fermi_level_percent": {"Rh 4d": 52, "Ir 5d": 26, "Zn 3d": 3, "the rest": 19}, "states_at_the_fermi_level_per_eV_per_atom_of_its_element": {"Rh 4d": 0.76, "Ir 5d": 1.15, "Zn 3d": 0.029}}, "ground_state": {"method": "r²SCAN", "program": "our DFT code", "energy_above_hull_meV_per_atom": 24, "magnetic_order": "none"}, "notes_on_the_results": {"notes": ["Within 1.5 eV of the Fermi level the density of states, per eV and atom and averaged over about 0.1 eV, is highest (1.90) at −0.55 eV. It stays above half of that from −1.88 to −0.12 eV, which reaches beyond those 1.5 eV. Within 1.5 eV of the Fermi level it is lowest (0.12) at +1.20 eV."]}, "run_times": {"this_property": ["Our DFT code, r²SCAN single point with density of states (8 atoms, 432 k-points, 2,904-point k-mesh for the density of states): 14 s on 16 vCPUs (AMD EPYC)."]}}